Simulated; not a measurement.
{"formula": "LuVO3", "space_group": "Pnma", "property": "surface energy and band edges", "of": {"face": "(1 2 1)", "termination": "O, with 2 O at 0.13 Å, O at 0.27 Å and O at 0.48 Å beneath it as cut"}, "method": {"name": "r²SCAN+U (U = 1 eV on V) on a slab", "program": "dft"}, "notes": ["The cut breaks 14.6 Lu–O (2.22 to 2.66 Å) and 9.8 V–O (1.97 to 2.08 Å) bonds per nm², for the two new faces together.", "In the slab, the orbitals that have a U started from the crystal's own filling. The free atoms were slightly shaken. The outer ions' other fillings weren't searched, and one may lie lower.", "The slab is bare and stoichiometric. A learned potential (PET-OMat) chose its cut and starting positions, from which r²SCAN+U relaxed it.", "The remaining notes are on the crystal's structure and ground state.", "In our tests on oxides, the gap in r²SCAN with a U missed measured ones by 0.5 eV on average, and was about as often too wide as too narrow.", "r²SCAN+U can choose the wrong magnetic order, or give one to a crystal that really has none."], "caution": "Some of these results are doubtful; see the notes after them.", "structure": {"cell": {"a": 5.634, "b": 7.479, "c": 5.195}, "sites": [["Lu", "4c", 0.0737, 0.25, 0.4784], ["V", "4a", 0, 0, 0], ["O", "4c", 0.4494, 0.25, 0.6252], ["O", "8d", 0.1863, 0.5617, 0.6912]], "relaxed_in": "r²SCAN+U (U = 1 eV on V)", "starting_structure": "a calculated one from the Materials Project", "slab": {"atoms": 80, "thickness_A": 10.7, "surface_cell": {"a": 7.66, "b": 10.71, "gamma": 93.3}}}, "values": {"surface_energy_J_per_m2": null, "ionisation_energy_eV": null, "electron_affinity_eV": null}, "ground_state": {"method": "r²SCAN+U", "program": "dft", "energy_above_hull_meV_per_atom": 0, "magnetic_order": "ferromagnetic"}, "notes_on_the_results": {"notes": ["The slab, or the cell that it's set against, may not have kept the crystal's state of spins and orbitals. So its figures are unreliable, and none is given as a value."], "on_the_method": {"known_error": "None applies, since it gives no value."}}, "run_times": {"this_property": ["The learned potential PET-OMat, first guess at the structure, which DFT may not use (20 atoms): 8 s on 4 vCPUs (AMD EPYC).", "The learned potential PET-OMat, screening and relaxations of candidate slabs, 4 runs: from 83 s (at most 96 atoms, 1 face) to 7.4 min (at most 178 atoms, 5 faces) on 16 vCPUs, summing to 15 min.", "r²SCAN+U relaxation in a fixed cell, with its SCF unconverged (80 atoms, 6 k-points, spin-polarised, cell with vacuum): 25 min on 16 vCPUs (AMD EPYC).", "r²SCAN+U relaxation in a fixed cell (80 atoms, 6 k-points, spin-polarised, cell with vacuum, 6 steps): 2.0 h on 32 vCPUs (AMD EPYC).", "r²SCAN+U relaxation in a fixed cell, 6 runs (spin-polarised): from 1.7 min (20 atoms, 54 k-points, 4 steps) to 30 min (40 atoms, 12 k-points, cell with vacuum, 10 steps) on 16 vCPUs (AMD EPYC), summing to 64 min.", "r²SCAN+U single point, 3 runs (20 atoms, spin-polarised): from 82 s (60 k-points) to 2.1 min (54 k-points) on 4 vCPUs (Intel Xeon), summing to 5.4 min.", "r²SCAN+U single point, 8 runs (spin-polarised): from 28 s (20 atoms, 150 k-points) to 11 min (80 atoms, 12 k-points, cell with vacuum) on 16 vCPUs (AMD EPYC), summing to 30 min.", "r²SCAN+U single point, 2 runs (60 atoms, spin-polarised, cell with vacuum): 27 min (16 k-points) and 27 min (110 k-points) on 32 vCPUs (AMD EPYC).", "r²SCAN+U single point with band energies (60 atoms, 12 k-points, bands at 29 k-points, spin-polarised, cell with vacuum): 11 min on 16 vCPUs (AMD EPYC).", "r²SCAN+U single point with band energies (20 atoms, 32 k-points, bands at 1 k-point, spin-polarised): 66 s on 4 vCPUs (Intel Xeon).", "HSE06 single point with band energies (20 atoms, 32 k-points, bands at 5 k-points, spin-polarised): 3.6 min on 16 vCPUs (AMD EPYC).", "HSE06 single point (40 atoms, 6 k-points, spin-polarised, cell with vacuum): 48 min on 16 vCPUs (AMD EPYC).", "Together these used 145 vCPU-hours.", "These runs were for 4 cuts of its faces together."]}}